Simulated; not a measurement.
{"formula": "Sr2Ca2Bi2Se", "space_group": "I4/mmm", "property": "Seebeck coefficient against doping and temperature", "of": {"carriers": "holes"}, "method": {"name": "Boltzmann equation at a constant relaxation time, on HSE06's bands with spin–orbit coupling, as our own script fitted them to its levels and r²SCAN's", "program": "The DFT code and BoltzTraP2 26.3.1", "known_error": "In our tests on 16 doped crystals with gaps under 1 eV in r²SCAN, it missed 66 measured coefficients by 20 μV/K in the median, and nine in ten by under 70. Our checks add no k-points between the lines that a note describes, so a value can occasionally be off by several times what they show, above all where many bands cross near an edge, as in a supercell."}, "notes": ["Each mass is that of one parabolic band with as many holes and the same conductivity or Seebeck coefficient. Those are of the holes alone, and count the undoped crystal's own among them.", "The values without an axis are for grains of all orientations side by side.", "While one sign of carrier conducts, the coefficient depends on how the relaxation time changes with energy, and not on its length. The second set of values has scattering in proportion to the density of states, which in doped crystals missed measurements by more, nearly always falling short, and sometimes had the wrong sign.", "The highest power factor is sought among the dopings of 10¹⁷ to 10²¹ per cm³ that give the coefficient the carriers' own sign, and leave the Fermi level within 0.5 eV of the gap.", "Doping only moves the Fermi level in the static crystal's bands, which is crude at 10²¹ per cm³. Phonon drag and polarons are left out, and whether the crystal can be so doped or so heated isn't calculated.", "The remaining notes are on the crystal's structure and ground state.", "The ground state's two gaps alone don't show whether spin–orbit coupling has inverted the bands.", "Without spin–orbit coupling, the gap in r²SCAN+rVV10 of a compound of Pb, Bi or Po can be far wider than the real one, as it is in PbTe and Bi₂Te₃.", "With spin–orbit coupling a gap in r²SCAN+rVV10 is usually too narrow, unless the bands are inverted, so it needn't be nearer the real one than the gap without."], "caution": "Some of these results are doubtful; see the notes after them.", "values": {"net_doping_per_cm3": [1e+18, 1e+19, 1e+20, 1e+21], "seebeck_coefficient_microvolt_per_K": {"300 K": [null, null, 69, null], "600 K": [443, 266, 125, null], "900 K": [null, 328, 168, null]}, "seebeck_coefficient_with_scattering_by_density_of_states_microvolt_per_K": {"300 K": [null, null, 29, null], "600 K": [291, null, 55, null], "900 K": [null, 178, 83, null]}, "seebeck_coefficient_by_axis_microvolt_per_K": {"a": {"300 K": [337, 184, 82, null], "600 K": [479, 304, 144, null], "900 K": [null, 357, 188, null]}, "c": {"300 K": [null, null, 50, null], "600 K": [413, 232, 96, null], "900 K": [null, 293, 136, null]}}, "conductivity_over_relaxation_time_1e18_per_ohm_m_s": {"300 K": [null, 0.91, 6.6, null], "600 K": [0.081, 0.76, 6.3, null], "900 K": [0.13, 0.67, 5.8, null]}, "conductivity_over_relaxation_time_by_axis_1e18_per_ohm_m_s": {"a": {"300 K": [0.058, 0.52, 5.8, null], "600 K": [0.055, 0.54, 5.7, null], "900 K": [0.11, 0.55, 5.4, null]}, "c": {"300 K": [null, null, 8.3, null], "600 K": [0.13, 1.2, 7.6, null], "900 K": [0.16, 0.9, 6.6, null]}}, "undoped_seebeck_coefficient_microvolt_per_K": {"300 K": null, "600 K": null, "900 K": -166}, "undoped_seebeck_coefficient_with_scattering_by_density_of_states_microvolt_per_K": {"300 K": null, "600 K": -408, "900 K": -275}, "undoped_seebeck_coefficient_by_axis_microvolt_per_K": {"a": {"300 K": -654, "600 K": -328, "900 K": -209}, "c": {"300 K": null, "600 K": null, "900 K": null}}, "undoped_conductivity_over_relaxation_time_1e18_per_ohm_m_s": {"300 K": 5e-05, "600 K": null, "900 K": 0.14}, "undoped_conductivity_over_relaxation_time_by_axis_1e18_per_ohm_m_s": {"a": {"300 K": 4.5e-05, "600 K": 0.014, "900 K": 0.13}, "c": {"300 K": 6.1e-05, "600 K": null, "900 K": null}}, "undoped_carriers_of_each_sign_per_cm3": {"300 K": 100000000000000.0, "600 K": 4.4e+16, "900 K": 5.6e+17}, "fermi_level_below_the_valence_band_top_eV": {"300 K": [-0.02, 0.05, 0.2, null], "600 K": [-0.13, 0.0, 0.18, null], "900 K": [-0.24, -0.08, 0.14, null]}, "conductivity_mass_in_electron_masses": {"300 K": [null, 0.31, 0.43, null], "600 K": [0.35, 0.37, 0.45, null], "900 K": [0.42, 0.43, 0.48, null]}, "seebeck_mass_in_electron_masses": {"300 K": [null, null, 0.51, null], "600 K": [0.36, 0.39, 0.51, null], "900 K": [null, 0.46, 0.52, null]}, "highest_power_factor_over_relaxation_time_1e10_W_per_m_K2_s": {"300 K": null, "600 K": 9.9, "900 K": null}, "doping_at_that_power_factor_per_cm3": {"300 K": null, "600 K": 1e+20, "900 K": null}, "seebeck_coefficient_at_that_power_factor_microvolt_per_K": {"300 K": null, "600 K": 111, "900 K": null}, "with_a_coefficient_of_at_least_100_microvolt_per_K": {"highest_power_factor_over_relaxation_time_1e10_W_per_m_K2_s": {"300 K": null}, "doping_at_that_power_factor_per_cm3": {"300 K": null}, "seebeck_coefficient_at_that_power_factor_microvolt_per_K": {"300 K": null}}, "gap_of_these_bands_eV": 0.48}, "structure": {"cell": {"a": 5.328, "c": 17.425}, "sites": [["Sr", "4e", 0, 0, 0.1771], ["Ca", "4c", 0, 0.5, 0], ["Bi", "4e", 0, 0, 0.3696], ["Se", "2a", 0, 0, 0]], "relaxed_in": "r²SCAN+rVV10", "starting_structure": "a calculated one from the Alexandria database"}, "ground_state": {"method": "r²SCAN+rVV10", "program": "dft", "energy_above_hull_meV_per_atom": 77, "magnetic_order": "none"}, "notes_on_the_results": {"notes": ["The bands are r²SCAN's, corrected by a fit to HSE06's own levels at 63 k-points. Near the edges the fit misses a point that is left out of it by about 20 meV, on average.", "The bands have a gap of 0.48 eV, against a gap of 0.58 eV in r²SCAN with spin–orbit coupling. HSE06 was made self-consistent on a thin k-mesh, which can widen a narrow gap by about 0.05 eV.", "Within 0.3 eV of their top, the valence bands have maxima at Γ (one valley) and at Γ (one valley, 0.14 eV lower).", "The sums count the calculated bands' states within 1.2 eV of the band edges, with BoltzTraP2's limit on the Fermi function's argument (fd._FD_XMAX) set to 60. For the second set, our script finds the mean squared velocity at each energy in bins of 0.005 meV, on up to eight randomly shifted k-meshes.", "BoltzTraP2 interpolated the bands from 201 k-points that symmetry leaves distinct, and misses further points near the edges by about 1 meV. The crystal's lattice planes lie up to 8.7 Å apart, so each k-point near a band edge was put on a line of 12 across the zone, at right angles to those planes. As a check, the sums were repeated with lines of half as many, and with a Fourier series that is smoother from one line to the next, each time with other random shifts. That changes the given tables of Seebeck coefficients and conductivities by 5% or less, with a coefficient's size taken as at least 86 μV/K and at most 500. Any that it changes by over 5%, or doesn't give, is null, as is an axis's coefficient wherever its conductivity is. So is any mass or power factor that rests on one, or itself changes by over 10%, or whose best doping isn't settled.", "The undoped crystal's own electrons and holes change the coefficient by 10 μV/K or more up to 10¹⁸ per cm³ at 900 K, and the second set's often at heavier doping and lower temperature too. Those values hang on the gap, and on giving electrons and holes the same relaxation time.", "The undoped values hang on the gap, and the coefficient above all on the assumption that electrons and holes have the same relaxation time. At 300 and 600 K they hold only for a perfect crystal, since a real one's defects can outnumber so few carriers.", "A Seebeck coefficient is also null where the Fermi level would lie over 0.5 eV beyond the gap, which wasn't calculated."]}, "run_times": {"this_property": ["r²SCAN single point, 2 runs (7 atoms): 10 s (147 k-points) and 11 s (36 k-points) on 4 vCPUs (Intel Xeon).", "r²SCAN single point with band energies, 2 runs (7 atoms, 100 k-points): 18 s (bands at 6 k-points) and 19 s (bands at 60 k-points) on 4 vCPUs (Intel Xeon).", "r²SCAN+SOC single point with band energies, 3 runs (7 atoms, 72 k-points): from 15 s (bands at 20 k-points) to 17 s (bands at 26 k-points) on 16 vCPUs (Intel Xeon), summing to 49 s.", "r²SCAN+SOC single point with band energies, 4 runs (7 atoms, 72 k-points): from 20 s (bands at 6 k-points) to 37 s (bands at 8 k-points) on 4 vCPUs (Intel Xeon), summing to 1.9 min.", "Gaussian-process model of a hybrid's correction to the bands, 5 runs: 1 s each on 4 vCPUs (AMD EPYC), summing to 5 s.", "HSE06+SOC single point with band energies, 4 runs (7 atoms, 25 k-points, light settings): from 66 s (bands at 13 k-points) to 7.3 min (bands at 18 k-points) on 16 vCPUs (Intel Xeon), summing to 12 min.", "r²SCAN+SOC single point with band energies (7 atoms, 72 k-points, bands at 137 k-points): 2.0 min on 16 vCPUs (Intel Xeon).", "BoltzTraP2, band interpolation and Boltzmann transport, 3 runs (7 atoms, 7 bands): from 12 s to 13 s (both of those: 201 irreducible k-points) on 4 vCPUs (AMD EPYC), summing to 38 s.", "BoltzTraP2, band interpolation and search for valleys (7 atoms, 7 bands, 70 irreducible k-points): 6 s on 4 vCPUs (AMD EPYC).", "Together these used 4.2 vCPU-hours."]}}